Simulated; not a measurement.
{"material": "AlN with In on 25% of the cation sites, with the dopants in quasi-random arrangement 2, stress-free", "series": ["AlN with 12 In on cation sites, in a cell of 48 formula units, stress-free: the dopants' arrangement changes", "AlN with 12 X on cation sites, in a cell of 48 formula units, with the dopants in quasi-random arrangement 2, stress-free: the element X changes", "AlN with n In on cation sites, in a cell of 48 formula units, with the dopants in quasi-random arrangement 2, stress-free: the number n changes"], "method": "Plane-wave PAW DFT in our DFT code, with static nuclei, in a neutral periodic cell of 48 formula units, Al36In12N48. Structures were searched with the learned potential PET-MAD, which also proposed the steps, and relaxed on r²SCAN+rVV10's forces at the k-point (¼, ¼, ¼). Values in r²SCAN, PBEsol and LDA are each relaxed again in that functional, on its own lattice, and HSE06's are single points on the r²SCAN+rVV10 structures. Energies, gaps and charges are taken on four k-points that include Γ, after a search for lower electronic states, which also tries spin in the main method, and in the others if the gap is narrow. A gap is between the last filled and the first empty level there, a defect's included. The smooth cutoff is centred at 570 eV, or 510 eV in HSE06. The cell's size and c/a are free, and it keeps its hexagonal or cubic shape. The cations are in one fixed quasi-random arrangement. Coordinations are Hoppe's effective ones, with their weighted bond lengths. The layered structure is the wurtzite's own cell, relaxed with each column's mean buckling held at zero, so it needn't be a minimum. Rock salt and zinc blende have a quasi-random arrangement of their own. Two cells' levels are lined up by the mean electrostatic potential at their N atoms. There is no vibrational, surface or interface energy.", "known_errors": ["The checks against measurements give mean differences, for r²SCAN+rVV10 unless another method is named. Our marks were set beforehand. A value's is in brackets, and changes between compositions or stresses have to be within 50% of their size, with 80% going the right way.", "The lattice constant a, against AlScN and GaScN films: 0.8% off on 13 values (mark 1%); the changes are 31% off; 9 of 9 go the right way. This met our marks.", "The ratio c/a, against AlScN, AlBN, GaScN and ZnMgO films: 0.9% off on 20 values (mark 1.5%); the changes are 33% off; 12 of 12 go the right way. This met our marks.", "The HSE06 gap, against AlScN, AlBN, AlYN and ZnMgO films: 12% off on 13 values (mark 10%); the changes are 39% off; 7 of 8 go the right way. This missed our marks.", "The dopant's share past which rock salt is lower than wurtzite, against where it first appears in films: 33% off on 4 values (mark 25%). This missed our marks. It's 49% against 35 to 40% in AlScN, 37% against 58% in ZnMgO, and 19% against 30% in AlCrN.", "Other dopants weren't checked, nor the effects of vacancies or strain.", "VASP's r²SCAN+rVV10 differs by 1% on 7 energies (of 339 meV per formula unit on average).", "In undoped crystals, on 33 energies (of 350 meV per formula unit on average), the differences from the RPA are 3% for r²SCAN+rVV10, 5% for r²SCAN, 9% for PBEsol, 6% for LDA and 4% for HSE06.", "A doped cell's stress-free phases are searched twice, the second time harder. So a lower form may remain.", "Another quasi-random arrangement of the dopants changed 36 energies between phases by 5% on average, and 27 meV per formula unit at most."], "energy_over_the_wurtzite_phase_meV_per_formula_unit": {"layered hexagonal (held flat)": {"r²SCAN+rVV10": 326.2, "r²SCAN": 335.4, "PBEsol": 296.0, "LDA": 301.9, "HSE06": 328.6, "methods_agree_on_the_sign": "yes"}, "rock salt": {"r²SCAN+rVV10": 527.8, "r²SCAN": 573.4, "PBEsol": 454.6, "LDA": 454.9, "HSE06": 546.8, "methods_agree_on_the_sign": "yes"}, "zinc blende": {"r²SCAN+rVV10": 28.4, "r²SCAN": 29.0, "PBEsol": 24.0, "LDA": 23.2, "HSE06": 32.7, "methods_agree_on_the_sign": "yes"}}, "lowest_of_these": {"r²SCAN+rVV10": "wurtzite", "r²SCAN": "wurtzite", "PBEsol": "wurtzite", "LDA": "wurtzite", "HSE06": "wurtzite"}, "changes": {"from": "AlN with In on 25% of the cation sites, stress-free", "the wurtzite phase's own energy, in meV per formula unit": {"r²SCAN+rVV10": 4.4, "r²SCAN": 4.3, "PBEsol": 3.9, "LDA": 3.9, "HSE06": 4.0, "methods_agree_on_the_sign": "yes"}, "the layered hexagonal (held flat) phase's energy over the wurtzite phase's, in meV per formula unit": {"r²SCAN+rVV10": -5.2, "r²SCAN": -5.2, "PBEsol": -4.3, "LDA": -4.2, "HSE06": -4.8, "methods_agree_on_the_sign": "yes"}, "the rock salt phase's energy over the wurtzite phase's, in meV per formula unit": {"r²SCAN+rVV10": 12.2, "r²SCAN": 12.2, "PBEsol": 11.1, "LDA": 11.7, "HSE06": 12.2, "methods_agree_on_the_sign": "yes"}, "the zinc blende phase's energy over the wurtzite phase's, in meV per formula unit": {"r²SCAN+rVV10": -6.1, "r²SCAN": -6.0, "PBEsol": -5.7, "LDA": -5.8, "HSE06": -5.8, "methods_agree_on_the_sign": "yes"}, "the wurtzite phase's gap, in eV": {"r²SCAN+rVV10": 0.0, "r²SCAN": 0.0, "PBEsol": 0.0, "LDA": 0.0, "HSE06": 0.0, "methods_agree_on_the_sign": "too close to tell"}, "the wurtzite phase's last filled and first empty levels, in eV": {"HSE06": [0.0, 0.01]}}, "phases": {"wurtzite": {"search": "PET-MAD relaxed 51 starts, of which 51 kept this phase, and r²SCAN+rVV10 refined 2.", "r²SCAN+rVV10": {"a_A": 3.209, "c_A": 5.16, "c_over_a": 1.608, "mean_u": 0.3806, "least_and_most_buckling_of_a_column_A": [0.43, 0.71], "volume_per_cation_site_A3": 23.0, "by_element": {"Al": {"coordination": 4.0, "bond_A": 1.904, "bader_charge_e": 2.49}, "In": {"coordination": 4.0, "bond_A": 2.122, "bader_charge_e": 1.55}, "N": {"coordination": 3.7, "bond_A": 1.934, "bader_charge_e": -2.26}}}, "r²SCAN": {"a_A": 3.214, "c_A": 5.168}, "PBEsol": {"a_A": 3.214, "c_A": 5.171}, "LDA": {"a_A": 3.188, "c_A": 5.132}, "gap_eV": {"r²SCAN+rVV10": 2.92, "r²SCAN": 2.93, "PBEsol": 2.4, "LDA": 2.59, "HSE06": 3.7}}, "layered hexagonal (held flat)": {"r²SCAN+rVV10": {"a_A": 3.391, "c_A": 4.412, "c_over_a": 1.301, "mean_u": 0.5, "least_and_most_buckling_of_a_column_A": [0.0, 0.0], "volume_per_cation_site_A3": 21.96, "by_element": {"Al": {"coordination": 4.2, "bond_A": 1.95, "bader_charge_e": 2.51}, "In": {"coordination": 4.7, "bond_A": 2.157, "bader_charge_e": 1.65}, "N": {"coordination": 4.1, "bond_A": 1.986, "bader_charge_e": -2.3}}}, "r²SCAN": {"a_A": 3.394, "c_A": 4.425}, "PBEsol": {"a_A": 3.4, "c_A": 4.417}, "LDA": {"a_A": 3.373, "c_A": 4.376}, "gap_eV": {"r²SCAN+rVV10": 2.27, "r²SCAN": 2.27, "PBEsol": 1.78, "LDA": 1.98, "HSE06": 3.02}, "last_filled_and_first_empty_levels'_shifts_from_the_wurtzite_phase_eV": {"HSE06": [0.9, 0.22]}}, "rock salt": {"search": "PET-MAD relaxed 51 starts, of which 51 kept this phase, and r²SCAN+rVV10 refined 2.", "r²SCAN+rVV10": {"a_A": 4.223, "volume_per_cation_site_A3": 18.83, "by_element": {"Al": {"coordination": 5.7, "bond_A": 2.065, "bader_charge_e": 2.52}, "In": {"coordination": 5.8, "bond_A": 2.199, "bader_charge_e": 1.73}, "N": {"coordination": 5.6, "bond_A": 2.09, "bader_charge_e": -2.33}}}, "r²SCAN": {"a_A": 4.23}, "PBEsol": {"a_A": 4.231}, "LDA": {"a_A": 4.196}, "gap_eV": {"r²SCAN+rVV10": 3.36, "r²SCAN": 3.35, "PBEsol": 2.6, "LDA": 2.65, "HSE06": 4.0}, "last_filled_and_first_empty_levels'_shifts_from_the_wurtzite_phase_eV": {"HSE06": [0.91, 1.21]}}, "zinc blende": {"search": "PET-MAD relaxed 51 starts, of which 51 kept this phase, and r²SCAN+rVV10 refined 2.", "r²SCAN+rVV10": {"a_A": 4.514, "volume_per_cation_site_A3": 22.99, "by_element": {"Al": {"coordination": 4.0, "bond_A": 1.904, "bader_charge_e": 2.49}, "In": {"coordination": 4.0, "bond_A": 2.123, "bader_charge_e": 1.52}, "N": {"coordination": 3.7, "bond_A": 1.934, "bader_charge_e": -2.25}}}, "r²SCAN": {"a_A": 4.521}, "PBEsol": {"a_A": 4.522}, "LDA": {"a_A": 4.486}, "gap_eV": {"r²SCAN+rVV10": 2.65, "r²SCAN": 2.65, "PBEsol": 2.14, "LDA": 2.33, "HSE06": 3.41}, "last_filled_and_first_empty_levels'_shifts_from_the_wurtzite_phase_eV": {"HSE06": [0.08, -0.22]}}}, "r²SCAN+rVV10_structure_of_the_wurtzite_phase": {"cell_A": [[9.626, 0.0, 0.0], [0.0, 11.115, 0.0], [0.0, 0.0, 10.319]], "fractional_positions": {"Al": "0.9974 0.0024 0.9950; 0.1587 0.2492 0.9986; 0.0051 0.1688 0.2485; 0.1627 0.4158 0.2588; 0.9978 0.0006 0.5040; 0.1618 0.2536 0.4995; 0.0052 0.1675 0.7485; 0.1609 0.4145 0.7411; 0.1569 0.7551 0.9987; 0.0028 0.6634 0.2544; 0.1631 0.9157 0.2517; 0.9972 0.5006 0.4986; 0.1578 0.7476 0.4999; 0.0045 0.6695 0.7455; 0.1579 0.9160 0.7496; 0.3291 0.1694 0.2556; 0.4979 0.2548 0.5016; 0.3210 0.1739 0.7474; 0.4972 0.4184 0.7399; 0.3226 0.6693 0.2558; 0.5026 0.9203 0.2549; 0.3251 0.4992 0.5050; 0.3206 0.6659 0.7463; 0.6760 0.0002 0.0065; 0.8391 0.2462 0.0032; 0.6688 0.1662 0.2554; 0.8374 0.4134 0.2541; 0.6759 0.0030 0.4996; 0.8406 0.2497 0.4957; 0.8388 0.4120 0.7452; 0.6758 0.4953 0.9984; 0.8404 0.7515 0.0002; 0.6782 0.6604 0.2512; 0.6751 0.4929 0.5008; 0.8417 0.7497 0.5007; 0.8413 0.9166 0.7497", "In": "0.9934 0.5013 0.0006; 0.3244 0.0020 0.0058; 0.5038 0.2504 0.9985; 0.4992 0.4205 0.2564; 0.3267 0.0047 0.4952; 0.3262 0.4999 0.9937; 0.5020 0.7444 0.0083; 0.5024 0.7427 0.4888; 0.4982 0.9184 0.7497; 0.6730 0.1712 0.7453; 0.8402 0.9165 0.2494; 0.6753 0.6592 0.7485", "N": "0.0183 0.0107 0.1793; 0.1676 0.2541 0.1883; 0.0028 0.1636 0.4357; 0.1616 0.4165 0.4447; 0.0005 0.0036 0.6905; 0.1618 0.2521 0.6831; 0.9993 0.1653 0.9373; 0.1578 0.4004 0.9226; 0.0008 0.4978 0.2085; 0.1628 0.7525 0.1874; 0.9992 0.6644 0.4396; 0.1459 0.9073 0.4349; 0.9982 0.5040 0.6879; 0.1642 0.7531 0.6843; 0.9995 0.6797 0.9300; 0.1471 0.9115 0.9331; 0.3308 0.9997 0.2160; 0.4994 0.2362 0.2043; 0.3298 0.1887 0.4367; 0.4991 0.4228 0.4621; 0.3121 0.0101 0.7023; 0.4821 0.2544 0.6864; 0.3160 0.1776 0.9296; 0.5157 0.4294 0.9247; 0.3137 0.5087 0.2002; 0.5013 0.7463 0.2191; 0.3108 0.6584 0.4377; 0.5178 0.9271 0.4358; 0.3260 0.5005 0.6912; 0.4846 0.7368 0.6946; 0.3126 0.6799 0.9287; 0.5158 0.9257 0.9534; 0.6572 0.0069 0.1895; 0.8364 0.2490 0.1926; 0.6695 0.1706 0.4446; 0.8363 0.4122 0.4384; 0.6849 0.9918 0.6796; 0.8565 0.2559 0.6785; 0.6870 0.1574 0.9502; 0.8210 0.4019 0.9305; 0.6842 0.5007 0.1840; 0.8403 0.7352 0.1845; 0.6912 0.6537 0.4369; 0.8366 0.9159 0.4540; 0.6720 0.4787 0.6816; 0.8515 0.7573 0.6838; 0.6887 0.6573 0.9532; 0.8343 0.9155 0.9419"}}, "run_times": ["one phase's search with PET-MAD, and its r²SCAN+rVV10 relaxations in our DFT code, 6 runs (96 atoms): 111 to 309 s each on 8 vCPUs (AMD EPYC, Intel Xeon).", "one route's r²SCAN+rVV10 relaxations and elastic bands in our DFT code, with starts and steps from PET-MAD (96 atoms): 497 s on 8 vCPUs (AMD EPYC).", "r²SCAN+rVV10 single points in our DFT code, with a search for lower electronic states and Bader charges (96 atoms): 1,519 s on 8 vCPUs (Intel Xeon).", "the phases, bands and saddle relaxed again in r²SCAN, in our DFT code, with steps from PET-MAD (96 atoms): 1,275 s on 8 vCPUs (Intel Xeon).", "r²SCAN single points in our DFT code, with a search for lower electronic states (96 atoms): 522 s on 8 vCPUs (Intel Xeon).", "the phases, bands and saddle relaxed again in PBEsol, in our DFT code, with steps from PET-MAD (96 atoms): 1,206 s on 8 vCPUs (Intel Xeon).", "PBEsol single points in our DFT code, with a search for lower electronic states (96 atoms): 110 s on 8 vCPUs (Intel Xeon).", "the phases, bands and saddle relaxed again in LDA, in our DFT code, with steps from PET-MAD (96 atoms): 1,442 s on 8 vCPUs (Intel Xeon).", "LDA single points in our DFT code, with a search for lower electronic states (96 atoms): 58 s on 8 vCPUs (AMD EPYC).", "HSE06 single points in our DFT code, with a search for lower electronic states (96 atoms): 32 s on one H100."]}